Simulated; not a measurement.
{"formula": "Cs3WF6", "space_group": "P4/mnc", "property": "electric field gradients and quadrupole couplings", "method": {"name": "r²SCAN+U (U = 3 eV on W)", "program": "dft", "known_error": "In our tests on 74 crystals, none a known magnet or with a U, 83 quadrupole couplings lay typically 10% from the measured ones, but small ones can be far off, and in four salts with nearly degenerate d orbitals Fe's Mössbauer splittings were mostly 1.6 to 3 times too large."}, "notes": ["The gradients are for atoms at rest. Vzz is the tensor's principal value of largest size. A coupling is the size of eQVzz/h, for the isotope's tabulated quadrupole moment Q (Stone, IAEA, INDC(NDS)-0833, 2021). A site's number counts its element's sites in the structure's order.", "Spin–orbit coupling is left out, which can move the gradients at and beside W. In our tests it moved some heavy elements' by next to nothing, and Bi's in Bi₂Se₃ by over half.", "We haven't compared a gradient at W with measurement, so the known error doesn't cover it.", "The gradients are those of the magnetic state, whose order, uneven filling of the orbitals or slight distortion can give a site a gradient or an asymmetry that the structure's symmetry forbids. Where it makes a site's atoms differ, the largest is given. An NQR line leaves out the hyperfine field of that order, which would split it.", "The remaining notes are on the crystal's structure and ground state.", "The gap in r²SCAN+U may be too narrow, but a U on Mo or W can also open a gap in a crystal that is really a metal.", "The magnetic orders were compared without spin–orbit coupling, which is strong on W, and can change which is lowest.", "r²SCAN+U can choose the wrong magnetic order, or give one to a crystal that really has none."], "caution": "Some of these results are doubtful; see the notes after them.", "values": {"sites": {"Cs1": {"Vzz_1e21_V_per_m2": 1.09, "asymmetry": 0.0, "Vzz_axis": "along c (towards a neighbouring F)", "isotope": "133Cs", "quadrupole_coupling_size_MHz": 0.09, "highest_NQR_line_MHz": 0.019}, "Cs2": {"Vzz_1e21_V_per_m2": 9.39, "asymmetry": 0.85, "Vzz_axis": "at right angles to c", "isotope": "133Cs", "quadrupole_coupling_size_MHz": 0.779, "highest_NQR_line_MHz": 0.154}, "W": {"Vzz_1e21_V_per_m2": 2.08, "asymmetry": 0.0}, "F1": {"Vzz_1e21_V_per_m2": 6.78, "asymmetry": 0.0}, "F2": {"Vzz_1e21_V_per_m2": 7.28, "asymmetry": 0.08}}}, "structure": {"cell": {"a": 6.723, "c": 9.898}, "sites": [["Cs", "2a", 0, 0, 0], ["Cs", "4d", 0, 0.5, 0.25], ["W", "2b", 0, 0, 0.5], ["F", "4e", 0, 0, 0.289], ["F", "8h", 0.2225, 0.363, 0]], "relaxed_in": "r²SCAN+U (U = 3 eV on W)", "starting_structure": "a calculated one from the Alexandria database"}, "ground_state": {"method": "r²SCAN+U", "program": "dft", "energy_above_hull_meV_per_atom": 11, "magnetic_order": "ferromagnetic", "kind_of_order_is_decided_in_this_method": false}, "notes_on_the_results": {"notes": ["Where the asymmetry is near 1, Vzz's sign and axis say little.", "The remaining notes are on the crystal's structure and ground state.", "The lowest calculated mixture of competing phases rests on the fitted energy of W, with which that metal's compounds are usually off by 0.1 eV for each of its atoms, and seldom by over 0.3. Alloys and other metal-rich compounds of W are left out in r²SCAN+U, and one of them might lower the mixture.", "The magnetic order is undecided, since the lowest states are too close to rank with confidence.", "The gap depends on the order: in r²SCAN+U and on the same k-points, another state, with opposed spins and no net moment, has a gap that is 0.11 eV wider."]}, "run_times": {"this_property": ["r²SCAN+U single point with electric field gradients (20 atoms, 96 k-points, spin-polarised): 35 s on 16 vCPUs (Intel Xeon)."]}}